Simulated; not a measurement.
{"formula": "NbPdSi", "space_group": "Pnma", "property": "surface energy and work function", "of": {"face": "(0 0 1)", "termination": "Nb, with Si at 0.25 Å beneath it as cut"}, "method": {"name": "r²SCAN on a slab", "program": "dft", "known_error": "In our r²SCAN tests, work functions were 0.2 eV too low on average and up to 0.7 (37 faces of 16 crystals), and five elements' mean surface energies within 21% of measurement; compounds' are untested."}, "notes": ["The surface stress is rough: in our test on one face of a metal, it went from 0.8 to 1.9 N/m with the mesh and the thickness.", "The cut breaks 24.7 Nb–Pd (3.00 to 3.07 Å), 16.5 Nb–Si (2.76 Å), 8.2 Nb–Nb (3.48 Å) and 8.2 Pd–Si (2.42 Å) bonds per nm², for the two new faces together.", "The slab is bare and stoichiometric. A learned potential (PET-OMat) chose its cut and starting positions, from which r²SCAN relaxed it. A reconstruction may have been missed, and no other thickness was tried."], "values": {"surface_energy_J_per_m2": 2.37, "work_function_eV": 4.22, "tensile_surface_stress_averaged_over_directions_N_per_m": 2.7, "outer_atoms_move_out_from_slab_middle_A": {"Nb": -0.19}}, "structure": {"cell": {"a": 6.463, "b": 3.755, "c": 7.447}, "sites": [["Nb", "4c", 0.0275, 0.25, 0.1637], ["Pd", "4c", 0.1479, 0.25, 0.5624], ["Si", "4c", 0.2692, 0.25, 0.8697]], "relaxed_in": "r²SCAN", "starting_structure": "a calculated one from the Materials Project", "slab": {"atoms": 24, "thickness_A": 14.9, "surface_cell": {"a": 3.75, "b": 6.46, "gamma": 90.0}}}, "ground_state": {"method": "r²SCAN", "program": "dft", "energy_above_hull_meV_per_atom": 0, "magnetic_order": "none"}, "notes_on_the_results": {"notes": ["Another cut of this face gives 2.34 J/m²."]}, "run_times": {"this_property": ["The learned potential PET-OMat, first guess at the structure, which DFT may not use (12 atoms): 8 s on 4 vCPUs (Intel Xeon).", "The learned potential PET-OMat, screening and relaxations of candidate slabs, 3 runs (at most 112 atoms): from 41 s (1 face) to 2.4 min (13 faces) on 16 vCPUs, summing to 4.3 min.", "r²SCAN relaxation in a fixed cell, 4 runs (cell with vacuum): from 26 s (24 atoms, 50 k-points, 5 steps) to 97 s (60 atoms, 20 k-points, 6 steps) on 16 vCPUs (AMD EPYC), summing to 3.5 min.", "r²SCAN single point, 7 runs: from 17 s (12 atoms, 1,215 k-points) to 94 s (60 atoms, 48 k-points, cell with vacuum) on 16 vCPUs, summing to 4.4 min.", "Together these used 3.3 vCPU-hours.", "These runs were for 4 cuts of its faces together."]}}